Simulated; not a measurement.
{"formula": "SmZn2Al2", "space_group": "I4/mmm", "property": "surface energy and work function", "of": {"face": "(1 0 1)", "termination": "half a plane of Sm, with Al at 0.97 Å beneath it as cut"}, "method": {"name": "r²SCAN on a slab", "program": "our DFT code", "known_error": "In our r²SCAN tests, work functions were 0.2 eV too low on average and up to 0.7 (37 faces of 16 crystals), and five elements' mean surface energies within 21% of measurement; compounds' are untested."}, "notes": ["The surface stress is rough: in our test on one face of a metal, it went from 0.8 to 1.9 N/m with the mesh and the thickness.", "The cut leaves half of one plane on each side, and a face that ends in a whole plane can have very different values.", "The cut breaks 16.6 Sm–Al (3.41 Å), 16.6 Sm–Zn (3.16 Å), 8.3 Al–Al (2.92 Å) and 8.3 Zn–Al (2.56 Å) bonds per nm², for the two new faces together.", "The slab is bare and stoichiometric. A learned potential (PET-OMat) chose its cut and starting positions, from which r²SCAN relaxed it. A reconstruction may have been missed, and no other thickness was tried.", "The remaining notes are on the crystal's structure and ground state.", "Sm is calculated as trivalent, with its 4f electrons held in the core, so their moment and levels are left out. Its PAW file is pslibrary's, regenerated with an added f projector that was set by agreement with VASP."], "values": {"surface_energy_J_per_m2": 1.51, "work_function_eV": 3.39, "tensile_surface_stress_averaged_over_directions_N_per_m": 0.8, "outer_atoms_move_out_from_slab_middle_A": {"Sm": -0.24}}, "structure": {"cell": {"a": 4.134, "c": 10.87}, "sites": [["Sm", "2a", 0, 0, 0], ["Zn", "4e", 0, 0, 0.3897], ["Al", "4d", 0, 0.5, 0.25]], "relaxed_in": "r²SCAN", "starting_structure": "a calculated one from the Materials Project", "slab": {"atoms": 40, "thickness_A": 15.5, "surface_cell": {"a": 4.13, "b": 11.63, "gamma": 90.0}}}, "ground_state": {"method": "r²SCAN", "program": "our DFT code", "energy_above_hull_meV_per_atom": 0, "magnetic_order_without_4f_moments": "none"}, "notes_on_the_results": {"notes": ["Another cut of this face gives 1.5 J/m²."]}, "run_times": {"this_property": ["The learned potential PET-OMat, first guess at the structure, which DFT may not use (5 atoms): 10 s on 4 vCPUs (AMD EPYC).", "The learned potential PET-OMat, screening and relaxations of candidate slabs, 3 runs (at most 112 atoms): from 35 s (1 face) to 2.2 min (12 faces) on 16 vCPUs (AMD EPYC), summing to 3.5 min.", "Our DFT code, r²SCAN relaxation in a fixed cell, 5 runs (cell with vacuum): from 15 s (15 atoms, 81 k-points, 4 steps) to 54 s (40 atoms, 36 k-points, 5 steps) on 16 vCPUs (AMD EPYC), summing to 2.7 min.", "Our DFT code, r²SCAN single point, 6 runs: from 19 s (10 atoms, 1,190 k-points) to 51 s (40 atoms, 70 k-points, cell with vacuum) on 16 vCPUs (AMD EPYC), summing to 3.6 min.", "Our DFT code, r²SCAN single point, 4 runs: from 45 s (5 atoms, 2,352 k-points) to 73 s (5 atoms, 2,340 k-points) on 4 vCPUs (AMD EPYC), summing to 4.0 min.", "Together these used 2.9 vCPU-hours.", "These runs were for 5 cuts of its faces together."]}}